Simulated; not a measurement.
{"formula": "LiYbNb2O6F", "space_group": "I-4m2", "property": "magnetic ground state among collinear orders", "method": {"name": "r²SCAN", "program": "dft", "known_error": "On compounds of Ce, Yb and the actinides in our tests, it told rightly whether a magnet has a net moment or is an antiferromagnet in 29 of 41, and gave moments to 30 of 43 that have no magnetic order. Its competing phases and elements may have used any of our builds. Put on one zero, their energies agreed within 0.13 meV per atom in nine of ten, but about one magnetic run in fifty ended in another state."}, "notes": ["The moments are spins alone, and a site's is that within a sphere whose radius is about 0.4 of its atom's shortest bond.", "The values with spin–orbit coupling rest on a further run, with no atom moved and the spins started along c. All the others leave it out.", "r²SCAN binds trivalent Yb too weakly, by about 0.6 eV for each Yb atom beyond its usual error, and divalent YbCl₂ by 0.4, in our tests against measurement. It also puts Yb's filled 4f levels too high, which narrows the gap of a compound of divalent Yb or closes it.", "r²SCAN can give a metal moments that are too large, or that the real one lacks, and can choose the wrong order."], "caution": "Some of these results are doubtful; see the notes after them.", "structure": {"cell": {"a": 3.818, "c": 19.876}, "sites": [["Li", "2a", 0, 0, 0], ["Yb", "2c", 0, 0.5, 0.25], ["Nb", "4f", 0, 0.5, 0.6348], ["O", "4e", 0, 0, 0.1624], ["O", "4e", 0, 0, 0.3357], ["O", "4f", 0, 0.5, 0.5456], ["F", "2d", 0, 0.5, 0.75]], "relaxed_in": "r²SCAN", "starting_structure": "a calculated one from the Alexandria database"}, "values": {"magnetic_order": "ferromagnetic", "kind_of_order_is_decided_in_this_method": false, "net_moment_μB_per_formula_unit": 0.35, "magnetisation_T": 0.028, "site_moments_μB": {"Yb": 0.31}, "spin_polarisation_at_fermi_level_percent": -86, "with_spin_orbit": {"sizes_of_spin_moments_μB": {"Yb": 0.2}, "net_spin_moment_μB_per_formula_unit": 0.19}, "without_it_on_the_same_k_points": {"sizes_of_spin_moments_μB": {"Yb": 0.3}, "net_spin_moment_μB_per_formula_unit": 0.29}, "list_of_orders": [{"order": "parallel spins", "energy_meV_per_magnetic_atom": 0}, {"order": "spins opposed in none of the Yb–Yb pairs at 3.82 Å, none at 5.40 Å and all at 10.30 Å", "energy_meV_per_magnetic_atom": 0.0}, {"order": "spins opposed in all of the Yb–Yb pairs at 3.82 Å, none at 5.40 Å and half at 10.30 Å", "energy_meV_per_magnetic_atom": 0.1}, {"order": "spins opposed in half of the Yb–Yb pairs at 3.82 Å, all at 5.40 Å and half at 10.30 Å", "energy_meV_per_magnetic_atom": 0.5}]}, "ground_state": {"method": "r²SCAN", "program": "dft", "energy_above_hull_meV_per_atom": 90}, "notes_on_the_results": {"notes": ["By their coarse meshes of k-points, the list's energies can be several meV off.", "The polarisation is averaged over about 0.1 eV, and is negative since it favours the minority spin.", "The magnetic order is undecided, since the lowest states are too close to rank with confidence. One of them has opposed spins and no net moment, and the values are for another. The pairs that F bridges at over 140° are Yb–F–Yb at 5.40 Å (180°).", "This is the lowest state found from 12 collinear starts. The list's distances and energies, per Yb, are from rougher runs with fewer k-points, on the structure relaxed from parallel spins. With the full k-points, and relaxed only where that promised a gain, the best other state lies 1.0 meV per Yb higher. The list leaves out the state without moments, which lies at +48.", "With an open 4f shell on Yb, the crystal may really have a gap: in our tests r²SCAN left none in NaYbS₂, to which HSE06 gave 2.2 eV."]}}